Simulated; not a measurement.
{"formula": "Y6PtAs2Te3", "space_group": "C2/m", "property": "Bader charges", "method": {"name": "r²SCAN+rVV10, with Bader's analysis of the density", "program": "our DFT code", "known_error": "In our tests on over 100 crystals, our DFT code's and VASP's mean charges of an element differed by 0.01 e in the median, and by about 0.3 e at most, in perchlorates, where our DFT code's match a calculation with all the electrons."}, "notes": ["A Bader charge is not an oxidation state: in a salt it's usually smaller, and in an alloy it also counts how the atoms share the space.", "Our own script averages the atoms' charges, and gives any maximum of the density on a bond between two like atoms of a non-metal or metalloid to those atoms.", "Electrons between the atoms, as in an electride, count as an atom's unless the density has a maximum there.", "The values leave out spin–orbit coupling."], "structure": {"cell": {"a": 18.627, "b": 4.159, "c": 8.574, "beta": 104.25}, "sites": [["Y", "4i", 0.1593, 0, 0.0985], ["Y", "4i", 0.1726, 0, 0.5652], ["Y", "4i", 0.4941, 0, 0.7778], ["Pt", "2a", 0, 0, 0], ["As", "4i", 0.332, 0, 0.6642], ["Te", "2c", 0, 0, 0.5], ["Te", "4i", 0.331, 0, 0.1689]], "relaxed_in": "r²SCAN+rVV10", "starting_structure": "a calculated one from the Alexandria database"}, "values": {"mean_charges_e": {"Y": 1.75, "Pt": -2.38, "As": -1.94, "Te": -1.42}, "mean_basin_volumes_Å3": {"Y": 16.2, "Pt": 36.5, "As": 33.9, "Te": 40.2}}, "ground_state": {"method": "r²SCAN+rVV10", "program": "our DFT code", "energy_above_hull_meV_per_atom": 39, "magnetic_order": "none"}, "run_times": {"this_property": ["Our DFT code, r²SCAN+rVV10 single point with Bader charges (12 atoms, 288 k-points): 25 s on 16 vCPUs (AMD EPYC)."]}}